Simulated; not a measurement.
{"formula": "Cu11Mn13O32", "space_group": "C2/m", "property": "relaxed structure and formation energy", "method": {"name": "r²SCAN+U (U = 3 eV on Cu and 1.7 eV on Mn)", "program": "dft", "known_error": "On oxides, oxysalts and halides of mono- and divalent Cu in our tests, each left out of the fit of its elements' energies, it missed measured formation enthalpies by 0.02 eV per atom on average. Its competing phases and elements may have used any of our builds. Put on one zero, their energies agreed within 0.13 meV per atom in nine of ten, but about one magnetic run in fifty ended in another state."}, "notes": ["A learned potential took the relaxation's first steps, and DFT finished it. No distortion of lower symmetry was looked for, except any that an order of spins or orbitals brings, so the crystal may be unstable against one.", "The hull is built from a list of measured and predicted phases of these elements, in the same method. Most of those were relaxed by a learned potential and then loosely by DFT, which in a few left the potential's cell as it was.", "The energies of the metals with a U, and of O₂, F₂ and Cl₂, each have a shift that is fitted to measured formation enthalpies.", "A label such as Cu1 counts that element's sites, in the structure's order.", "The formation energy is relative to Cu's fitted energy, Mn's fitted energy and O₂'s fitted energy.", "r²SCAN+U can choose the wrong magnetic order, or give one to a crystal that really has none."], "caution": "Some of these results are doubtful; see the notes after them.", "structure": {"cell": {"a": 10.523, "b": 5.791, "c": 19.13, "beta": 98.03}, "sites": [["Cu", "2a", 0, 0, 0], ["Cu", "4i", 0.1051, 0, 0.288], ["Cu", "4i", 0.1539, 0, 0.4646], ["Cu", "4i", 0.3634, 0, 0.0338], ["Cu", "4i", 0.3707, 0, 0.624], ["Cu", "4i", 0.4189, 0, 0.2174], ["Mn", "2d", 0, 0.5, 0.5], ["Mn", "4i", 0.1094, 0, 0.873], ["Mn", "4i", 0.2417, 0, 0.748], ["Mn", "8j", 0.1401, 0.2458, 0.1262], ["Mn", "8j", 0.1206, 0.2499, 0.6239], ["O", "4i", 0.0885, 0, 0.1826], ["O", "4i", 0.0748, 0, 0.685], ["O", "4i", 0.1976, 0, 0.0739], ["O", "4i", 0.1665, 0, 0.5689], ["O", "4i", 0.3098, 0, 0.929], ["O", "4i", 0.3338, 0, 0.4375], ["O", "4i", 0.4035, 0, 0.8108], ["O", "4i", 0.4242, 0, 0.3211], ["O", "8j", 0.0446, 0.2764, 0.4332], ["O", "8j", 0.0281, 0.2275, 0.926], ["O", "8j", 0.1913, 0.2205, 0.8153], ["O", "8j", 0.2141, 0.2764, 0.3184]], "relaxed_in": "r²SCAN+U (U = 3 eV on Cu and 1.7 eV on Mn)", "before_relaxation": {"source": "a calculated one from the Materials Project", "space_group": "C2/m", "cell": {"a": 10.514, "b": 5.918, "c": 19.682, "beta": 97.43}, "sites": [["Cu", "2a", 0, 0, 0], ["Cu", "4i", 0.1009, 0, 0.2833], ["Cu", "4i", 0.1506, 0, 0.4674], ["Cu", "4i", 0.3488, 0, 0.0336], ["Cu", "4i", 0.375, 0, 0.6243], ["Cu", "4i", 0.4029, 0, 0.2191], ["Mn", "2d", 0, 0.5, 0.5], ["Mn", "4i", 0.1249, 0, 0.8757], ["Mn", "4i", 0.2509, 0, 0.7494], ["Mn", "8j", 0.1243, 0.2498, 0.1243], ["Mn", "8j", 0.1243, 0.2497, 0.6244], ["O", "4i", 0.0675, 0, 0.1807], ["O", "4i", 0.0685, 0, 0.6809], ["O", "4i", 0.1812, 0, 0.0684], ["O", "4i", 0.1846, 0, 0.5694], ["O", "4i", 0.3183, 0, 0.9321], ["O", "4i", 0.3196, 0, 0.4326], ["O", "4i", 0.4302, 0, 0.8184], ["O", "4i", 0.4345, 0, 0.3202], ["O", "8j", 0.0451, 0.2696, 0.434], ["O", "8j", 0.0485, 0.2299, 0.9309], ["O", "8j", 0.2027, 0.2258, 0.8174], ["O", "8j", 0.2062, 0.2707, 0.3166]]}}, "values": {"formation_energy_eV_per_atom": -1.495, "energy_above_hull_meV_per_atom": 20, "band_gap_eV": 0.0, "states_at_fermi_level_per_eV_per_atom": 0.02, "unenhanced_sommerfeld_coefficient_mJ_per_K2_per_mol_of_atoms": 0.05, "density_g_per_cm3": 5.54, "volume_Å3_per_atom": 10.31, "magnetic_order": "ferrimagnetic", "kind_of_order_is_decided_in_this_method": false, "net_moment_μB_per_formula_unit": 38.0, "dimensions_of_bonding": 3, "is_polar": false, "nearest_neighbours_Å": {"Mn–O": 1.89, "Cu–O": 1.98}, "neighbours": {"Cu1": "6 O (4 at 1.99 and 2 at 2.35 Å) [CuO₆ octahedron, uneven bonds, angles 77 to 103°]", "Cu2, Cu3, Cu4 and Cu6": "4 O at 1.98 to 2.04 Å [CuO₄ tetrahedron, angles 102 to 116°]", "Cu5": "6 O (4 at 1.99 and 2 at 2.26 Å) [CuO₆ octahedron, uneven bonds, angles 78 to 102°]", "Mn1, Mn3, Mn4 and Mn5": "6 O at 1.89 to 2.00 Å [MnO₆ octahedron, angles 81 to 99°]", "Mn2": "6 O (4 at 1.93 to 1.96 and 2 at 2.20 to 2.23 Å) [MnO₆ octahedron, uneven bonds, angles 78 to 102°]", "O1 and O5": "3 Mn (2 at 1.91 to 1.93 and 1 at 2.20 to 2.23 Å) and 1 Cu at 2.00 to 2.01 Å", "O2, O6, O7 and O11": "3 Mn at 1.94 to 2.00 Å and 1 Cu at 2.02 to 2.04 Å", "O3, O4 and O8": "2 Mn at 1.89 Å and 2 Cu (1 at 1.98 to 2.00 and 1 at 2.26 to 2.35 Å)", "O9, O10 and O12": "2 Mn at 1.91 to 1.93 Å and 2 Cu at 1.99 to 2.03 Å"}, "shortest_distances_of_other_pairs_Å": {"Cu–Mn": 2.83, "Mn–Mn": 2.85, "Cu–Cu": 3.31}, "lowest_mixture_of_other_formulas": [{"formula": "Mn5O8", "space_group": "C2/m", "share_of_atoms": 0.58, "formation_energy_eV_per_atom": -1.976, "structure_is_from": "the Materials Project"}, {"formula": "CuO", "space_group": "C2/c", "share_of_atoms": 0.393, "formation_energy_eV_per_atom": -0.813, "structure_is_from": "the Materials Project"}, {"formula": "MnO2", "space_group": "P4_2/mnm", "share_of_atoms": 0.027, "formation_energy_eV_per_atom": -1.836, "structure_is_from": "the Materials Project"}], "energy_above_that_mixture_meV_per_atom": 20}, "notes_on_the_results": {"notes": ["The states at the Fermi level are averaged over about 0.1 eV. The mesh of k-points doesn't resolve so few, so they and the Sommerfeld coefficient are only rough.", "Through its 4 to 6 O, each Cu shares edges with 0 to 6 Mn, and corners with 1 to 6 Cu (Cu–O–Cu 111 to 121°) and 0 to 11 Mn. Through their 6 O, Mn1 and Mn5 each share edges with 2 Cu and 4 Mn, and corners with 6 Cu. Through their 6 O, Mn2 to Mn4 each share edges with 1 Cu and 5 Mn, and corners with 6 Cu.", "No other structure of this formula was found to lie lower.", "Occupations of the d shells' natural orbitals, out of 1 for each spin, with U = 3 eV on Cu and 1.7 eV on Mn: Cu1, majority 1.00 × 3, 0.99 × 2 and minority 1.00, 0.99 × 3, 0.39; Cu2, majority 0.99 × 2, 0.98 × 3 and minority 0.98 × 2, 0.94, 0.93 × 2; Cu3, majority 0.99 × 2, 0.98 × 3 and minority 0.98 × 2, 0.94, 0.93, 0.92; Cu4, majority 0.99 × 3, 0.98 × 2 and minority 0.99, 0.98, 0.95, 0.94, 0.89. Other sites are left out.", "The electrons with a U may settle in several states, and this is the lowest that a search found in this cell.", "Any gap is under 0.05 eV, as the valence and conduction bands touch or nearly do.", "The crystal comes out as a metal with its U, which suits insulators: a U favours moments, and an order of charges or orbitals that would open a gap can be missed."]}, "run_times": {"relaxation_and_ground_state": ["The learned potential PET-OMat, first guess at the structure, which DFT may not use (56 atoms): 13 s on 4 vCPUs (Intel Xeon).", "r²SCAN+U single point (56 atoms, 16 k-points, spin-polarised): 5.8 min on 4 vCPUs (AMD EPYC 9R45).", "r²SCAN+U single point (56 atoms, 48 k-points, spin-polarised, light settings): 18 min on 32 vCPUs (Intel Xeon).", "r²SCAN+U search for the lowest filling of the orbitals, with its SCF unconverged (56 atoms, 9 k-points, spin-polarised, light settings): 7.3 min on 4 vCPUs (Intel Xeon 6975P-C).", "r²SCAN+U single point, 4 runs (56 atoms, 16 k-points, spin-polarised): 89 s to 5.2 min each on 4 vCPUs, summing to 13 min.", "r²SCAN+U single point (56 atoms, 160 k-points, spin-polarised): 2.1 min on 16 vCPUs (AMD EPYC).", "r²SCAN+U relaxation (56 atoms, 80 k-points, spin-polarised, 9 steps): 4.7 min on 16 vCPUs (AMD EPYC).", "r²SCAN+U single point, 90 runs (spin-polarised): from 19 s (56 atoms, 12 k-points, light settings) to 7.5 min (56 atoms, 60 k-points, light settings) on 16 vCPUs (Intel Xeon), summing to 3.9 h.", "r²SCAN+U relaxation, 2 runs (56 atoms, spin-polarised): 3.1 min (36 k-points, 7 steps) and 4.5 min (80 k-points, 10 steps) on 16 vCPUs (Intel Xeon).", "r²SCAN+U single point, with its SCF unconverged (56 atoms, 48 k-points, spin-polarised, light settings): 17 min on 16 vCPUs (Intel Xeon).", "r²SCAN+U search for the lowest filling of the orbitals (56 atoms, 9 k-points, spin-polarised, light settings): 49 s on 16 vCPUs (Intel Xeon).", "r²SCAN+U single point with band energies, 5 runs (56 atoms, 200 k-points, spin-polarised): from 4.2 min (bands at 10 k-points) to 9.5 min (bands at 74 k-points) on 16 vCPUs (Intel Xeon), summing to 31 min.", "Together these used 91 vCPU-hours."]}}